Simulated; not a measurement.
{"formula": "HfPoSe4", "space_group": "P2/m", "property": "effective masses", "method": {"name": "r²SCAN+rVV10 without spin–orbit coupling or phonons, as the bare bands' conductivity masses, averaged over each edge's carriers at 300 K", "program": "The DFT code and BoltzTraP2 26.3.1"}, "notes": ["The layers lie in the bc plane.", "A carrier's mass is the harmonic mean over directions.", "The distance to the next band is the least at one k-point, among the states within 0.1 eV of the edge.", "Spin–orbit coupling on its heavy atoms can change the masses markedly.", "Coordinates of k are in the reciprocal axes of the conventional cell.", "The remaining notes are on the crystal's structure and ground state.", "Nearly all the compounds of Po from which the hull is built are copies of like elements' compounds, so a missing competing phase is likelier than usual.", "Without spin–orbit coupling, the gap in r²SCAN+rVV10 of a compound of Pb, Bi or Po can be far wider than the real one, as it is in PbTe and Bi₂Te₃.", "With spin–orbit coupling a gap in r²SCAN+rVV10 is usually too narrow, so it needn't be nearer the real one than the gap without."], "caution": "Some of these results are doubtful; see the notes after them.", "structure": {"cell": {"a": 6.201, "b": 3.884, "c": 6.878, "beta": 90.76}, "sites": [["Hf", "1a", 0, 0, 0], ["Po", "1f", 0, 0.5, 0.5], ["Se", "2m", 0.2621, 0, 0.3141], ["Se", "2n", 0.2506, 0.5, 0.8501]], "relaxed_in": "r²SCAN+rVV10", "starting_structure": "a guess, made by putting other elements into another crystal's structure, with its cell estimated from like compounds, by learned potentials and a fit to DFT's volumes"}, "values": {"electron_mass_mₑ": 0.39, "electron_masses_by_direction_mₑ": {"along b": 0.21, "at 12° from c": 0.47, "at 12° from the normal to the bc plane": 1.3}, "electron_mass_within_layers_mₑ": 0.3, "electron_density_of_states_mass_mₑ": 0.92, "effective_density_of_conduction_states_at_300_K_per_cm3": 2.2e+19, "conduction_bottom_at": "near k = (0.23, 0, 0.04)", "distance_to_the_next_conduction_band_eV": 0.11, "hole_mass_mₑ": 0.62, "hole_masses_by_direction_mₑ": {"at 21° from a": 0.33, "along b": 1.0, "at 20° from [101]": 1.2}, "hole_mass_within_layers_mₑ": 0.94, "hole_density_of_states_mass_mₑ": 0.75, "effective_density_of_valence_states_at_300_K_per_cm3": 1.6e+19, "valence_top_at": "zone-boundary point k = (0, 0, 0.5)", "distance_to_the_next_valence_band_eV": 0.22}, "ground_state": {"method": "r²SCAN+rVV10", "program": "dft", "energy_above_hull_meV_per_atom": 0, "magnetic_order": "none"}, "notes_on_the_results": {"notes": ["The conduction band comes within 0.02 eV of its bottom at the zone-boundary point k = (0, 0, 0.5) too."], "on_the_method": {"known_error": "Spin–orbit coupling takes much of this crystal's gap, so these masses can be far off, which our tests don't cover."}}, "run_times": {"this_property": ["r²SCAN+rVV10 single point with band energies, 2 runs (6 atoms, 60 k-points): 17 s (bands at 1 k-point) and 31 s (bands at 95 k-points) on 4 vCPUs (Intel Xeon).", "r²SCAN+rVV10 single point with band energies, 4 runs (6 atoms, 60 k-points): from 15 s (bands at 278 k-points) to 18 s (bands at 320 k-points) on 16 vCPUs (Intel Xeon), summing to 63 s.", "BoltzTraP2, band interpolation and Boltzmann transport (6 atoms, 5 bands, 582 irreducible k-points): 5 s on 4 vCPUs (AMD EPYC).", "Together these used 20 vCPU-minutes."]}}